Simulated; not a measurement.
{"formula": "VIr3", "space_group": "Pm-3m", "property": "pair of antisites", "of": {"defect": "Ir and V on each other's sites", "charge": 0}, "method": {"name": "r²SCAN supercell, relaxed in a fixed cell", "program": "dft", "known_error": "It wasn't checked against measurement; in seven tests a larger cell changed it by up to 0.34 eV, and may change it by more where the two atoms aren't neighbours or leave their sites."}, "notes": ["Two nearby atoms of unlike elements, from among Ir and V, were exchanged in a supercell of 48 atoms that repeats every 9.3 Å, and all atoms were relaxed in the fixed cell.", "The values leave out spin–orbit coupling.", "The remaining notes are on the crystal's structure and ground state.", "A real form can lie above another if it is made at high pressure or temperature. DFT can also misrank two forms, as r²SCAN puts rutile above anatase, and hcp Co above bcc."], "caution": "The crystal's structure or ground state is in some doubt; see the notes after the results.", "values": {"energy_to_exchange_two_nearby_atoms_eV": 2.17}, "structure": {"cell": {"a": 3.81}, "sites": [["V", "1a", 0, 0, 0], ["Ir", "3c", 0, 0.5, 0.5]], "relaxed_in": "r²SCAN", "starting_structure": "a measured one from the Crystallography Open Database"}, "ground_state": {"method": "r²SCAN", "program": "dft", "energy_above_hull_meV_per_atom": 19, "magnetic_order": "none"}, "notes_on_the_results": {"notes": ["The pair is Ir–V (2.69 Å), whose exchange takes 2.17 eV.", "The mean distance to the atoms that were nearest to each site goes from 2.69 to 2.69 Å with V on Ir's site (9 Ir and 3 V, which end at 2.54 to 2.83 Å) and from 2.69 to 2.70 Å with Ir on V's site (1 V and 11 Ir, which end at 2.54 to 2.81 Å).", "A learned potential (PET-OMat) gave DFT its first guess, and found no other low minimum by pushing the atoms around this pair, leaving aside any in which it goes back.", "The remaining notes are on the crystal's structure and ground state.", "The crystal lies 19 meV per atom above another structure of this formula, one from the Materials Project in space group P6_3/mmc."]}, "run_times": {"this_property": ["The learned potential PET-OMat, relaxations of a supercell with an antisite pair (48 atoms, 1 defect position): 21 s on 16 vCPUs (AMD EPYC).", "r²SCAN relaxation in a fixed cell, 2 runs (48 atoms, 3×3×3 k-mesh, 4 steps): 58 s to 1.7 min each on 16 vCPUs (AMD EPYC).", "r²SCAN single point, 3 runs: from 20 s (4 atoms, 2,880 k-points) to 5.1 min (48 atoms, 240 k-points) on 16 vCPUs (AMD EPYC), summing to 8.1 min.", "r²SCAN single point (4 atoms, 324 k-points): 7 s on 4 vCPUs (AMD EPYC).", "Together these used 3.0 vCPU-hours.", "Its runs, timed or not, include those on the perfect crystal."]}}